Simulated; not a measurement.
{"formula": "Cd5OS4", "space_group": "I-4m2", "property": "point defect", "of": {"defect": "S vacancy", "site": ["S", "4f", 0, 0.5, 0.0543]}, "method": {"name": "r²SCAN supercell at one k-point, searched from several starting structures in PBEsol, corrected for its size, and set against HSE06's band edges", "program": "VASP 6.6.1, with our DFT code for the band edges and the permittivity, and pydefect 0.10.1 for the correction", "known_error": "Seven anion vacancies' levels were 0.6 eV from measured ones on average; formation energies were 0.5 eV off for Schottky and Frenkel pairs, nearly all in halides, and a like calculation of neutral oxygen vacancies was 0.8 eV off."}, "notes": ["The remaining notes are on the crystal's structure and ground state.", "The gap of an oxide of Zn, Cd, In or tetravalent Sn in r²SCAN is often half the real one."], "caution": "Some of these results are doubtful; see the notes after them.", "structure": {"cell": {"a": 4.093, "c": 27.639}, "sites": [["Cd", "2a", 0, 0, 0], ["Cd", "4e", 0, 0, 0.2165], ["Cd", "4e", 0, 0, 0.3913], ["O", "2c", 0, 0.5, 0.25], ["S", "4f", 0, 0.5, 0.0543], ["S", "4f", 0, 0.5, 0.6627]], "relaxed_in": "r²SCAN", "starting_structure": "a calculated one, made by putting other elements into a structure from the Materials Project or the Crystallography Open Database and relaxing it with the learned potential PET-OMat"}, "values": {"host_band_gap_eV": 1.74, "stable_charges": [2, 0], "further_charges_may_be_stable": true, "transition_levels": [{"charges": "+2/0", "above_valence_band_eV": 1.28, "below_conduction_band_eV": 0.46}], "formation_energy_with_fermi_level_at_valence_band_top_eV": {"+2": -1.39, "0": 1.18}, "formation_energy_with_fermi_level_in_mid_gap_eV": 0.35, "growth_for_these_energies": {"favours_the_defect": "most", "chemical_potentials_from_elements_at_0_K_eV": {"S": -1.62}, "in_equilibrium_with": ["the phases into which the crystal would decompose, in its place", "elemental Cd", "solid CdS from the Materials Project"]}, "opposite_growth": {"chemical_potentials_from_elements_at_0_K_eV": {"S": -1.0}, "in_equilibrium_with": ["the phases into which the crystal would decompose, in its place", "solid CdO from the Materials Project", "solid CdS from the Materials Project", "solid Cd₃O₂(SO₄) from OQMD"], "adds_to_formation_energy_eV": 0.61}}, "ground_state": {"method": "r²SCAN", "program": "our DFT code", "energy_above_hull_meV_per_atom": 48, "magnetic_order": "none"}, "notes_on_the_results": {"notes": ["Charges from +2 to 0 were calculated, in a supercell of 90 atoms whose images lie 12.3 Å apart. There, at one mean-value k-point, away from Γ, VASP relaxed eight defect structures with PBEsol, and then, with r²SCAN, the best at each charge that the defect held. A relaxation stops, often at its first step in the second functional, once it is predicted to gain under 4 meV more in the first or 8 meV in the second, and that gain is counted. One that runs out of steps may have up to 50 meV left. The size correction (after Kumagai and Oba) uses a static permittivity of 9.7 to 10.2 by axis. Of two sites it is on the one that is lowest at a charge of +2, by 0.06 eV in PBEsol. Its other charges were started only there, and on another site its levels may differ.", "Aligned by the mean electrostatic potential, HSE06's valence-band top lies 0.40 eV below r²SCAN's, and its conduction-band bottom 0.18 eV above r²SCAN's, whose gap is 1.16 eV with the supercell's settings. Unless it is said below, a deep level stays put while those edges move, so its depth changes by that edge's shift.", "The level (+2/0) takes more than one electron at once (negative U), and there the charge +1 lies 0.37 eV higher by a hydrogen-like estimate.", "At a charge of +2, its 4 nearest Cd (at first 2.54 Å away) move about 0.65 Å outwards. At a charge of 0, its 4 nearest Cd (at first 2.54 Å away) move about 0.45 Å inwards.", "These energies put the crystal 48 meV per atom above its competing phases of other formulas, so it is taken as level with them, which narrows the chemical potentials' range or fixes them.", "No run was made at a negative charge, since the search stops where PBEsol shows no level of the defect's own for more electrons, so such a state isn't ruled out.", "With the Fermi level at the valence-band top, O on S's site and a distant vacancy of O together cost 0.6 eV less, so there this vacancy may turn into such a pair.", "O₂ is taken as no richer than at 1000 K and 1 bar, and all else is at 0 K. With the Fermi level less than 0.70 eV above the valence-band top its energy is below zero, so it would form until it had pushed the Fermi level back."]}, "run_times": {"this_property": ["Our DFT code, r²SCAN single point (10 atoms, 49 k-points): 9 s on 4 vCPUs (AMD EPYC).", "Our DFT code, HSE06 single point with band energies (10 atoms, 81 k-points, bands at 1 k-point): 65 s on 16 vCPUs (AMD EPYC).", "Our DFT code, r²SCAN single point with band energies (10 atoms, 147 k-points, bands at 4 k-points): 14 s on 4 vCPUs (AMD EPYC).", "Our DFT code, r²SCAN DFPT Γ-point phonons, permittivity and Born charges with their ground state (10 atoms, 128 k-points, further k-points of its own for the field's response): 92 s on 16 vCPUs (AMD EPYC).", "pydefect, finite-size charge corrections, 6 runs: 2 to 3 s each on 4 vCPUs (AMD EPYC), summing to 13 s.", "Its runs, timed or not, include those on the perfect crystal, and any on an element, but not those behind its hull of competing phases."]}}